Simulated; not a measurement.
{"property": "binding energies and charge levels of a defect pair", "host": "monoclinic HfO₂", "formula": "HfO2", "space_group": "P2_1/c", "defect": "Zr on a site of Hf next to a vacancy of Hf", "symbol": "Zr_Hf–v_Hf", "method": "The defects' values and the gaps are calculated by DFT, and not measured. The main ones are the hybrid HSE06's, with PBE0's and r²SCAN's beside them where those were obtained. The program is the DFT code (and for some runs version 0.2.0), a plane-wave PAW code, at 420 eV, with one mean-value k-point in each supercell. In every functional the cell is held at r²SCAN's lattice, and the host's sites and the distances between them are r²SCAN's. At each charge r²SCAN relaxed many starts in the small cell (sites, bonds made or broken, spins and random moves), and the best of those in the main cell. HSE06 then relaxed the best few at the charges that might be stable, with further starts where a carrier might settle on one atom. PBE0, whose gap is wider, relaxed HSE06's lowest states again. Charged cells have Kumagai and Oba's correction (Phys. Rev. B 89, 195205), by our own code, with the static permittivity. Band edges are the perfect crystal's in the same functional, a hybrid's from a coarse mesh plus r²SCAN's change to a fine one, and they aren't shifted to the measured gap. As a check of the size, r²SCAN's lowest structures were relaxed again in the large cell. There is no spin–orbit coupling, dispersion term or vibrational energy. Each run's spin is collinear and fixed. Open shells with no net spin were tried only on dangling bonds in a covalent crystal, or where some moments had turned over by themselves. Holes on separate anions were mostly tried only with parallel spins, so their net spin is undecided.", "known_error": "Against 60 measured levels of pairs, most of them in Si and none a deep one in an oxide, this method's HSE06 missed by 0.09 eV on average and by at most 0.42, so close levels or spins may be in the wrong order, and 14 of the 60 came out metastable or at or beyond a band's edge. Against 18 measured binding energies HSE06 missed by 0.21 eV on average and by at most 0.74, nearly always binding too strongly. Other functionals' values weren't checked against measurements. Levels in wide-gap oxides and nitrides are probably less sure, since they move with the share of exact exchange. The large cell moved about 95% of r²SCAN's levels and bindings by 0.09 eV or less, though it tends to move a layered host's further. Searching 61 defects again, with three times the random moves, found a lower state in HSE06 for 5 of them, by 0.2 to 0.5 eV, and at 7 of 183 stable charges.", "definitions": "The two parts are nearest neighbours of their kinds of site, and an interstitial lies beside its partner or on an atom beside it. A binding energy is the separate parts' energy less the pair's, so it's positive where they attract. At a fixed charge the parts share it in the cheapest way that their counted states allow, which may leave a hole (h⁺) or an electron (e⁻) to the crystal. At a given Fermi level each has its own stable charge, and electrons come and go at that level. A neutral defect is the lowest of its neutral state and its charged ones with their carriers given to the crystal, at the band's edge or self-trapped. Each charge has the lowest sites, shape and spin that were found for it, so a level may join states on unlike sites. Levels are thermodynamic. Stable charges, structures and unlabelled values are HSE06's. A level at or just beyond an edge is of a localised state, and may lie inside the real gap, above all where HSE06's is too narrow. Another functional's values are for the same charges, from its own valence band, and may lie outside its own gap. They're left out where no such state was obtained in it, or its lowest isn't counted. A state isn't counted if a carrier has over 30% of its weight spread on the far half of the atoms, so shallow, hydrogen-like levels are missing, and such a donor or acceptor shows as charged across the gap. Nor is one in which the host breaks down at an extreme charge, by joining its anions with more holes than the parts bring or by further atoms leaving their sites, though most that have a milder charge's shape do count, as do most pairs with v_O at +2. Such states weren't searched in full. A state's energy is its cell's less the perfect cell's, with its electrons exchanged at the valence band's top and no reservoir for its atoms. Its nearest atoms are in Å from its middle. An atom's moment is the spin in its share of the cell, which can be a neighbour's dangling bond's. A small v is a vacancy.", "notes_with_values_in_HSE06_unless_they_name_another_method": ["Some of these results are doubtful; see the notes after them."], "band_gap_eV": {"HSE06": 5.69, "PBE0": 6.45, "r2SCAN": 4.59}, "binding_energies": {"at_fixed_charge": [{"reaction": "Zr_Hf(0) + v_Hf(+1) → Zr_Hf–v_Hf(+1)", "binding_eV": {"HSE06": 0.03, "r2SCAN": 0.04}}, {"reaction": "Zr_Hf(0) + v_Hf(0) → Zr_Hf–v_Hf(0)", "binding_eV": {"HSE06": 0.04, "PBE0": 0.04, "r2SCAN": 0.04, "r2SCAN_in_the_large_cell": 0.04}}, {"reaction": "Zr_Hf(0) + v_Hf(-1) → Zr_Hf–v_Hf(-1)", "binding_eV": {"HSE06": 0.09, "PBE0": 0.09, "r2SCAN": 0.09, "r2SCAN_in_the_large_cell": 0.08}}, {"reaction": "Zr_Hf(0) + v_Hf(-4) → Zr_Hf–v_Hf(-4)", "binding_eV": {"HSE06": 0.09, "PBE0": 0.1, "r2SCAN": 0.17, "r2SCAN_in_the_large_cell": 0.1}}], "by_fermi_level_in_HSE06": [{"fermi_level": "the host's own trapped hole's", "reaction": "Zr_Hf(0) + v_Hf(+1) → Zr_Hf–v_Hf(+1)", "binding_eV": {"HSE06": 0.03}}, {"fermi_level": "mid-gap", "reaction": "Zr_Hf(0) + v_Hf(-4) → Zr_Hf–v_Hf(-4)", "binding_eV": {"HSE06": 0.09}}, {"fermi_level": "the conduction band's bottom", "reaction": "Zr_Hf(-1) + v_Hf(-4) → Zr_Hf–v_Hf(-4) + e⁻", "binding_eV": {"HSE06": -0.01}}], "between_neutral_defects_in_HSE06": {"binding_eV": {"HSE06": 0.04}, "with_their_carriers_in_the_crystal": []}, "further_apart_in_r2SCAN": {"charge": -4, "about": "Some pairings beyond nearest neighbours, on the nearest pair's kinds of site, each relaxed once at its spin, with no search. A negative energy means that it's bound more strongly.", "pairings": [{"sites_apart_Å": 4.54, "energy_above_the_nearest_pair_eV": {"r2SCAN": 0.15}}]}}, "stable_charges_in_HSE06": [1, 0, -1, -4], "charge_transition_levels": [{"transition": "(+1/0)", "above_valence_band_eV": {"HSE06": 0.74, "r2SCAN": -0.04}, "below_conduction_band_in_HSE06_eV": 4.95}, {"transition": "(0/-1)", "above_valence_band_eV": {"HSE06": 1.93, "PBE0": 2.31, "r2SCAN": 1.07, "r2SCAN_in_the_large_cell": 1.05}, "below_conduction_band_in_HSE06_eV": 3.76}, {"transition": "(-1/-4)", "above_valence_band_eV": {"HSE06": 2.08, "PBE0": 2.47, "r2SCAN": 1.22, "r2SCAN_in_the_large_cell": 1.24}, "below_conduction_band_in_HSE06_eV": 3.61}], "levels_of_metastable_charges_between": [{"transition": "(-1/-2)", "above_valence_band_eV": {"HSE06": 2.16, "r2SCAN": 1.35}, "below_conduction_band_in_HSE06_eV": 3.53}, {"transition": "(-2/-3)", "above_valence_band_eV": {"HSE06": 2.23, "r2SCAN": 1.28}, "below_conduction_band_in_HSE06_eV": 3.46}, {"transition": "(-3/-4)", "above_valence_band_eV": {"HSE06": 1.86, "r2SCAN": 1.04}, "below_conduction_band_in_HSE06_eV": 3.83}], "parts_alone": {"Zr_Hf": {"stable_charges_in_HSE06": [0, -1], "charge_transition_levels": [{"transition": "(0/-1)", "above_valence_band_eV": {"HSE06": 5.58, "PBE0": 5.99, "r2SCAN": 4.71}, "below_conduction_band_in_HSE06_eV": 0.11}]}, "v_Hf": {"stable_charges_in_HSE06": [1, 0, -1, -4], "charge_transition_levels": [{"transition": "(+1/0)", "above_valence_band_eV": {"HSE06": 0.75, "r2SCAN": -0.04}, "below_conduction_band_in_HSE06_eV": 4.94}, {"transition": "(0/-1)", "above_valence_band_eV": {"HSE06": 1.98, "PBE0": 2.36, "r2SCAN": 1.12, "r2SCAN_in_the_large_cell": 1.09}, "below_conduction_band_in_HSE06_eV": 3.71}, {"transition": "(-1/-4)", "above_valence_band_eV": {"HSE06": 2.08, "PBE0": 2.47, "r2SCAN": 1.25, "r2SCAN_in_the_large_cell": 1.24}, "below_conduction_band_in_HSE06_eV": 3.61}], "levels_of_metastable_charges_between": [{"transition": "(-1/-2)", "above_valence_band_eV": {"HSE06": 2.11, "PBE0": 2.49, "r2SCAN": 1.3, "r2SCAN_in_the_large_cell": 1.32}, "below_conduction_band_in_HSE06_eV": 3.58}, {"transition": "(-2/-3)", "above_valence_band_eV": {"HSE06": 2.25, "PBE0": 2.63, "r2SCAN": 1.29, "r2SCAN_in_the_large_cell": 1.26}, "below_conduction_band_in_HSE06_eV": 3.44}, {"transition": "(-3/-4)", "above_valence_band_eV": {"HSE06": 1.89, "PBE0": 2.28, "r2SCAN": 1.15, "r2SCAN_in_the_large_cell": 1.14}, "below_conduction_band_in_HSE06_eV": 3.8}]}}, "states": [{"method": "HSE06", "charge": 1, "stable_for_fermi_levels_eV": [0.0, 0.74], "net_spin_μB": 1, "structure": "One O lies between the sites, with 2 O at 1.40 to 1.42 Å and 1 Zr at 2.67 Å. One Zr lies on a 7-fold site of Hf, with 7 O at 2.01 to 2.67 Å. A 3-fold site of O is empty, 1.67 Å from the O and 2.26 Å from the Zr. A 7-fold site of Hf is empty, 1.01 Å from the O and 3.40 Å from the Zr. The two empty sites are 2.05 Å apart. Those two atoms are 2.67 Å apart. Its largest moments, in μB, are 0.67 on O and 0.29 on O.", "energy_eV": {"HSE06": 27271.644}, "of_which_Kumagai_Oba_correction_eV": -0.312, "nearest_atoms": ["O 0.39 -0.64 0.43", "Zr -1.22 0.10 -1.57", "O 0.05 -1.73 1.25", "O 0.40 -1.09 -0.92", "O 0.02 1.58 -2.11", "O -1.87 -1.31 -2.89", "O -2.44 1.26 -0.37", "O -2.32 1.19 -3.08", "O -2.28 -1.40 -0.28", "Hf -1.71 2.49 1.25", "O 2.14 1.28 2.21", "O 3.01 -1.52 -0.46", "O 2.48 -1.44 2.46", "O 2.50 1.41 -0.57", "O -0.78 1.53 2.86", "O 0.14 3.30 1.34", "O 4.16 1.65 3.00"]}, {"method": "HSE06", "charge": 0, "stable_for_fermi_levels_eV": [0.74, 1.93], "net_spin_μB": 0, "structure": "One O lies between the sites, with 2 O at 1.40 to 1.42 Å and 1 Zr at 2.68 Å. One Zr lies on a 7-fold site of Hf, with 7 O at 2.00 to 2.68 Å. A 3-fold site of O is empty, 1.68 Å from the O and 2.26 Å from the Zr. A 7-fold site of Hf is empty, 1.00 Å from the O and 3.41 Å from the Zr. The two empty sites are 2.05 Å apart. Those two atoms are 2.68 Å apart.", "energy_eV": {"HSE06": 27272.386}, "of_which_Kumagai_Oba_correction_eV": 0, "nearest_atoms": ["O 0.39 -0.65 0.43", "Zr -1.23 0.10 -1.57", "O 0.05 -1.72 1.25", "O 0.39 -1.10 -0.92", "O 0.02 1.58 -2.10", "O -1.87 -1.30 -2.89", "O -2.44 1.27 -0.37", "O -2.33 1.20 -3.08", "O -2.28 -1.40 -0.28", "Hf -1.72 2.49 1.26", "O 2.02 1.30 2.23", "O 2.49 1.40 -0.56", "O 2.50 -1.43 2.46", "O 3.01 -1.52 -0.46", "O -0.84 1.57 2.89", "O 0.11 3.32 1.34"], "next_state_found": {"method": "HSE06", "higher_by_eV": {"HSE06": 0.45}, "net_spin_μB": 2, "structure": "One O lies between the sites, with 1 O at 1.19 Å. One Zr lies on a 7-fold site of Hf, with 6 O at 1.92 to 2.29 Å. A 3-fold site of O is empty, 1.31 Å from the O and 2.30 Å from the Zr. A 7-fold site of Hf is empty, 1.12 Å from the O and 3.36 Å from the Zr. The two empty sites are 2.05 Å apart. Those two atoms are 2.98 Å apart. Its largest moments, in μB, are 1.04 on O and 0.81 on O."}}, {"method": "HSE06", "charge": -1, "stable_for_fermi_levels_eV": [1.93, 2.08], "net_spin_μB": 1, "structure": "One O lies between the sites, with 1 O at 1.30 Å and 1 Zr at 2.72 Å. One Zr lies on a 7-fold site of Hf, with 7 O at 1.90 to 2.72 Å. A 3-fold site of O is empty, 1.31 Å from the O and 2.21 Å from the Zr. A 7-fold site of Hf is empty, 1.38 Å from the O and 3.26 Å from the Zr. The two empty sites are 2.05 Å apart. Those two atoms are 2.72 Å apart. Its largest moments, in μB, are 0.63 on O and 0.32 on O.", "energy_eV": {"HSE06": 27274.313}, "of_which_Kumagai_Oba_correction_eV": 0.477, "nearest_atoms": ["O 0.01 -0.38 0.83", "Zr -1.00 -0.04 -1.67", "O 0.02 -1.63 1.21", "O 0.64 -0.99 -1.57", "O 0.04 1.64 -2.24", "O -1.76 -1.38 -3.07", "O -2.36 1.19 -0.48", "Hf -1.64 2.41 1.11", "O -2.19 -1.50 -0.44", "O -2.25 1.14 -3.23", "O 2.11 1.26 2.11", "O 2.57 1.35 -0.70", "O 2.55 -1.49 2.32", "O 3.11 -1.58 -0.59", "O -0.79 1.56 2.82", "O 0.20 3.23 1.19"], "next_state_found": {"method": "HSE06", "higher_by_eV": {"HSE06": 0.12}, "net_spin_μB": 1, "structure": "One Zr lies on a 7-fold site of Hf, with 7 O at 1.96 to 2.33 Å. A 7-fold site of Hf is empty, 3.32 Å from the Zr. Of the host's other atoms, these have drawn together: O–O from 2.79 to 1.30 Å. Of the host's other atoms, these have drawn apart: Hf–O from 2.14 to 3.10 Å. Its largest moments, in μB, are 0.51 on O and 0.43 on O."}}, {"method": "HSE06", "charge": -2, "stable_for_fermi_levels_eV": null, "net_spin_μB": 0, "structure": "One O lies between the sites, with 1 O at 1.43 Å, 1 Hf at 2.22 Å and 1 Zr at 2.40 Å. One Zr lies on a 7-fold site of Hf, with 8 O at 2.08 to 2.40 Å. A 7-fold site of Hf is empty, 2.15 Å from the O and 3.34 Å from the Zr. A 3-fold site of O is empty, 1.36 Å from the O and 3.64 Å from the Zr. The two empty sites are 2.04 Å apart. Those two atoms are 2.40 Å apart.", "energy_eV": {"HSE06": 27276.469}, "of_which_Kumagai_Oba_correction_eV": 1.128}, {"method": "HSE06", "charge": -3, "stable_for_fermi_levels_eV": null, "net_spin_μB": 1, "structure": "One Zr lies on a 7-fold site of Hf, with 7 O at 1.91 to 2.35 Å. A 7-fold site of Hf is empty, 3.84 Å from the Zr. Its largest moments, in μB, are 0.79 on O.", "energy_eV": {"HSE06": 27278.697}, "of_which_Kumagai_Oba_correction_eV": 2.043}, {"method": "HSE06", "charge": -4, "stable_for_fermi_levels_eV": [2.08, 5.69], "net_spin_μB": 0, "structure": "One Zr lies on a 7-fold site of Hf, with 7 O at 1.90 to 2.34 Å. A 7-fold site of Hf is empty, 3.84 Å from the Zr.", "energy_eV": {"HSE06": 27280.552}, "of_which_Kumagai_Oba_correction_eV": 3.046, "nearest_atoms": ["Zr -1.41 1.28 0.23", "O 0.24 0.38 0.49", "O -0.35 2.90 -0.49", "O -0.77 1.98 2.17", "O -2.16 -0.16 -1.22", "O -0.45 -2.40 -0.51", "O -3.07 2.44 1.20", "O -2.59 -0.26 1.42", "O -2.63 2.36 -1.45", "O 2.15 -2.87 1.34", "O 0.69 -0.61 -2.37", "O 2.64 -2.98 -1.49", "O 3.19 -0.03 -1.37", "O 2.70 -0.12 1.56"], "next_state_found": {"method": "HSE06", "higher_by_eV": {"HSE06": 0.03}, "net_spin_μB": 0, "structure": "One Zr lies on a 7-fold site of Hf, with 7 O at 1.92 to 2.44 Å. A 7-fold site of Hf is empty, 3.10 Å from the Zr."}}, {"method": "HSE06", "charge": -5, "stable_for_fermi_levels_eV": null, "net_spin_μB": 1, "structure": "One Zr lies on a 7-fold site of Hf, with 7 O at 2.10 to 2.32 Å. A 7-fold site of Hf is empty, 4.10 Å from the Zr. Its largest moments, in μB, are 0.36 on Zr.", "energy_eV": {"HSE06": 27286.722}, "of_which_Kumagai_Oba_correction_eV": 4.073}, {"method": "HSE06", "charge": -6, "stable_for_fermi_levels_eV": null, "net_spin_μB": 0, "structure": "One Zr lies on a 7-fold site of Hf, with 7 O at 2.11 to 2.36 Å. A 7-fold site of Hf is empty, 4.20 Å from the Zr.", "energy_eV": {"HSE06": 27293.04}, "of_which_Kumagai_Oba_correction_eV": 5.317}], "search": {"charges_tried": [-6, -5, -4, -3, -2, -1, 0, 1, 2], "r2SCAN_relaxations_in_the_small_cell": 613, "r2SCAN_relaxations_in_the_main_cell": 71, "HSE06_relaxations": 59}, "host_crystal": {"lattice": "relaxed in r²SCAN", "primitive_cell_Å": ["5.1140 0.0000 -0.0063", "0.0000 5.1815 0.0000", "-0.8642 0.0000 5.2243"], "atoms_Å": ["Hf 0.8923 0.2168 1.5230", "Hf 3.3574 4.9648 3.6950", "Hf 3.7896 2.8075 1.0828", "Hf 0.4602 2.3740 4.1351", "O -0.1845 3.8465 2.7241", "O 4.4343 1.3350 2.4938", "O 4.0022 1.2557 5.1060", "O 0.2476 3.9258 0.1120", "O 1.6318 0.8613 3.4243", "O 2.6180 4.3202 1.7937", "O 2.1859 3.4521 4.4058", "O 2.0639 1.7294 0.8121"], "static_permittivity_in_r2SCAN_xx_yy_zz": [19.8, 18.3, 15.0], "supercells": {"small": {"atoms": 96, "nearest_image_Å": 10.6}, "main": {"atoms": 144, "nearest_image_Å": 12.4, "matrix": [[-1, 2, -1], [1, 2, 1], [2, -1, -1]], "k_point": [0.23, -0.23, -0.208]}, "large": {"atoms": 288, "nearest_image_Å": 15.9}}}, "notes_on_the_results": {"notes_with_values_in_HSE06_unless_they_name_another_method": ["Zr_Hf–v_Hf(+1) has more of the host's atoms off their sites than at -4, so its further carriers may be held by the rearranged host as much as by the defect.", "Zr_Hf–v_Hf(+1) wasn't searched in full, and its shape wasn't carried to further charges.", "Zr_Hf–v_Hf(0) has more of the host's atoms off their sites than at -4, so its further carriers may be held by the rearranged host as much as by the defect.", "Zr_Hf–v_Hf(-1) has more of the host's atoms off their sites than at -4, so its further carriers may be held by the rearranged host as much as by the defect.", "Zr_Hf–v_Hf(-4) has a charge correction of 3.0 eV, so its energy is less sure.", "Zr_Hf–v_Hf(+2) has a state in which atoms of the host have joined or left their sites to take the further holes, which isn't counted. It would lie under the less positive charges for a Fermi level below 0.81 eV.", "v_Hf(+1) is metastable: in r²SCAN the same atoms are 0.15 eV lower as another defect, which isn't counted and wasn't itself searched. There: One O lies 0.82 Å from a 7-fold site of Hf, with 2 O at 1.31 to 1.41 Å. A 3-fold site of O is empty, 1.85 Å from the O. Its largest moments, in μB, are 0.39 on O and 0.38 on O.", "v_Hf(+1) has more of the host's atoms off their sites than at -4, so its further carriers may be held by the rearranged host as much as by the defect.", "v_Hf(+1) wasn't searched in full, and its shape wasn't carried to further charges or to pairs, so a pair's binding against it may be too weak.", "v_Hf(0) has more of the host's atoms off their sites than at -4, so its further carriers may be held by the rearranged host as much as by the defect.", "v_Hf(-1) has more of the host's atoms off their sites than at -4, so its further carriers may be held by the rearranged host as much as by the defect.", "v_Hf(-4) has a charge correction of 2.8 eV, so its energy is less sure.", "v_Hf(+2) has a state in which atoms of the host have joined or left their sites to take the further holes, which isn't counted. It would lie under the less positive charges for a Fermi level below 0.83 eV.", "In HSE06 the host traps a hole by itself, 0.10 eV from the band's edge, so a further one that a defect holds no more than 0.05 eV deeper isn't counted."]}, "run_times": ["search of many r²SCAN relaxations, four at a time, in the small cell, 14 runs (95 to 96 atoms): 1,734 to 14,386 s each on 16 vCPUs (AMD EPYC, Intel Xeon).", "r²SCAN relaxation, in the main cell, 73 runs: 78 to 504 s each on 8 vCPUs (AMD EPYC, Intel Xeon).", "HSE06 band edges, in the primitive cell (12 atoms): 17 s on 32 vCPUs (AMD EPYC).", "r²SCAN band edges, in the primitive cell, 2 runs (12 atoms): 8 to 42 s each on 32 vCPUs (AMD EPYC).", "HSE06 relaxation, in the main cell, 60 runs: 7 to 40 s each on one H100.", "r²SCAN relaxation, in the large cell: 94 s on 32 vCPUs (AMD EPYC).", "r²SCAN relaxation, in the large cell, 3 runs: 7 to 17 s each on one H100.", "PBE0 relaxation, in the main cell, 4 runs: 6 to 16 s each on one H100.", "PBE0 band edges, in the primitive cell (12 atoms): 15 s on 32 vCPUs (AMD EPYC)."]}